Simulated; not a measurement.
{"formula": "Sn6As2Se3S", "space_group": "C2/m", "property": "optical response and colour of a metal", "method": {"name": "r²SCAN+rVV10", "program": "dft", "known_error": "In our tests on 21 metals, its reflectance near 633 nm missed the measured one by 4 percentage points in the median, but by 19 to 28 in copper, TiN and AuAl₂, and in an earlier test by 38 in VN."}, "notes": ["The spectrum is that of independent particles, without local fields or spin–orbit coupling. The free electrons' damping isn't calculated, but taken as 0.1 eV. The transitions between bands are smeared by 0.1 eV, and their lifetimes, which would smooth peaks and dips, are left out.", "A reflectance is a flat surface's at normal incidence, and the colour is that of its mirror reflection in daylight. They and ε are means over polarisations. The film is free-standing and has that mean ε, and the sunlight is AM1.5G. The sphere is far smaller than the wavelength, and a value for a range is a mean over photon energy.", "The lowest plasmon is taken as the first energy at which ε₁ rises through zero with an ε₂ under 2, or under 5 if that zero is sharp. The strongest peak of energy loss can lie far higher. Over 8 eV ε₁ often grazes zero, so the plasmon can be many eV wide, and another zero could have counted. Its energy hasn't been tested against measurement."], "structure": {"cell": {"a": 18.163, "b": 4.114, "c": 8.286, "beta": 103.9}, "sites": [["Sn", "4i", 0.1662, 0, 0.5911], ["Sn", "4i", 0.1708, 0, 0.0744], ["Sn", "4i", 0.4969, 0, 0.2549], ["As", "4i", 0.3347, 0, 0.167], ["Se", "2a", 0, 0, 0], ["Se", "4i", 0.3309, 0, 0.665], ["S", "2c", 0, 0, 0.5]], "relaxed_in": "r²SCAN+rVV10", "starting_structure": "a calculated one from the Alexandria database"}, "values": {"unscreened_plasma_energy_of_free_electrons_eV": 4.08, "least_unscreened_plasma_energy_over_polarisations_eV": 3.49, "polarisation_of_plasmon_and_onset": "in the direction in which the crystal conducts best", "lowest_plasmon_eV": 15.89, "interband_onset_eV": null, "reflectance_percent": {"450 nm": 67, "550 nm": 69, "633 nm": 64, "650 nm": 63}, "permittivity_at_633_nm": {"ε1": 15, "ε2": 49}, "interband_ε2": {"0.5 eV": 55, "0.75 eV": 13, "1 eV": 7.7, "1.25 eV": 9.8, "1.5 eV": 20, "2 eV": 50, "3 eV": 18, "5 eV": 4.2}, "colour_CIELAB": {"L*": 86, "a*": -3, "b*": 0, "C*": 3}, "sunlight_absorbed_by_an_opaque_piece_percent": 39, "daylight_through_a_10_nm_film_percent": 8, "width_of_hyperbolic_range_eV": 0.0, "absorption_of_a_small_sphere_in_water_um2_per_um3": {"400 to 700 nm": 8.4, "700 to 1350 nm": 3.9}, "mean_interband_ε2_from_800_to_2500_nm": 15}, "ground_state": {"method": "r²SCAN+rVV10", "program": "dft", "energy_above_hull_meV_per_atom": 66, "magnetic_order": "none"}, "notes_on_the_results": {"notes": ["The free electrons' plasma energy is 4.08 eV (4.4 along b, 4.3 along c and 3.5 perpendicular to the bc plane). The plasmon is given for light polarised in the direction in which the crystal conducts best. That polarisation's ε₁ first rises through zero at 1.07 eV, but with an ε₂ of 8.3 that is too damped to count as a plasmon. The lowest zero that is sharp, or has little loss, is the plasmon at 15.89 eV.", "Up to 8 eV, the mean ε₂ of the transitions between bands has local peaks of 51 at 2.0 eV and 4.5 at 7.4 eV. For light polarised in the direction in which the crystal conducts best, the ε₂ of the transitions between bands is already over 1 at 0.3 eV, the lowest energy that is looked at, so no onset is given. A clear window, in which it stays under 1 just above the plasmon, is looked for only where the plasmon lies under 5 eV.", "Between 0.5 and 5 eV, a small sphere of it in water absorbs with its most prominent peak at 1.02 eV, where its cross-section for each volume is 9.4 μm² per μm³ and ε is −4.1 + 8.6i for the polarisation that absorbs most. By 5 eV that cross-section has risen further, to 115. The sphere's plasmon needs ε₁ near −3.5 and a small ε₂.", "From 0.87 eV to 1.07 eV, ε₁ is negative for one polarisation and positive for another. But to count as hyperbolic it has to be larger in size than ε₂ in both, and no such range is 0.05 eV wide. Within that stretch it comes nearest at 0.99 eV, where ε is −6.8 + 9.0i along b and 8.4 + 11i nearly perpendicular to the bc plane."]}, "run_times": {"this_property": ["r²SCAN+rVV10 single point with independent-particle optics (12 atoms, 240 k-points, 120-point k-mesh for the optics, 169 bands, k·p interpolation between the k-points): 53 s on 16 vCPUs (AMD EPYC)."]}}